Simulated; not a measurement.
{"formula": "SrSbAs", "space_group": "Cm", "property": "relaxed structure and formation energy", "method": {"name": "r²SCAN+rVV10", "program": "dft"}, "notes": ["A learned potential took the relaxation's first steps, and DFT finished it. No distortion of lower symmetry was looked for, except any that an order of spins or orbitals brings, so the crystal may be unstable against one.", "The values with spin–orbit coupling rest on a further run, with no atom moved. All the others leave it out.", "The hull is built from a list of measured and predicted phases of these elements, in the same method. Most of those were relaxed by a learned potential and then loosely by DFT, which in a few left the potential's cell as it was.", "A label such as Sr1 counts that element's sites, in the structure's order.", "The formation energy is relative to fcc Sr (ferromagnetic in r²SCAN+rVV10, unlike the real metal; the moments lower that metal by about 8 meV per Sr atom), rhombohedral Sb and grey As."], "caution": "Some of these results are doubtful; see the notes after them.", "values": {"formation_energy_eV_per_atom": -0.851, "energy_above_hull_meV_per_atom": 34, "cohesive_energy_eV_per_atom": 3.45, "band_gap_eV": 0.0, "states_at_fermi_level_per_eV_per_atom": 0.16, "unenhanced_sommerfeld_coefficient_mJ_per_K2_per_mol_of_atoms": 0.37, "density_g_per_cm3": 5.48, "volume_Å3_per_atom": 28.74, "magnetic_order": "none", "formation_energy_with_spin_orbit_eV_per_atom": -0.852, "band_gap_with_spin_orbit_eV": 0.0, "states_at_fermi_level_with_spin_orbit_per_eV_per_atom": 0.16, "dimensions_of_bonding": 3, "is_polar": true, "nearest_neighbours_Å": {"Sb–As": 2.71, "Sr–As": 3.23}, "neighbours": {"Sr1": "3 As (2 at 3.23 and 1 at 3.71 Å) and 6 Sb at 3.33 to 3.48 Å [1 more As at 4.06 Å]", "Sr2": "6 As (2 at 3.24, 2 at 3.26 and 2 at 3.27 Å) and 3 Sb (1 at 3.43, 1 at 3.51 and 1 at 3.55 Å) [distorted SrAs₆ trigonal prism; 1 more Sb at 3.80 Å]", "Sb1": "2 As at 2.71 Å (95° apart) and 4 Sr at 3.41 to 3.55 Å", "Sb2": "2 As at 2.72 Å (95° apart) and 5 Sr (2 at 3.33, 2 at 3.38 and 1 at 3.51 Å)", "As1": "2 Sb at 2.71 Å (95° apart) and 4 Sr (2 at 3.23 and 2 at 3.26 Å)", "As2": "2 Sb at 2.72 Å (95° apart) and 5 Sr (2 at 3.24, 2 at 3.27 and 1 at 3.71 Å)"}, "lowest_mixture_of_other_formulas": [{"formula": "Sr3As4", "space_group": "Fdd2", "share_of_atoms": 0.583, "formation_energy_eV_per_atom": -1.163, "structure_is_from": "the Materials Project"}, {"formula": "SrSb2", "space_group": "P2_1/m", "share_of_atoms": 0.25, "formation_energy_eV_per_atom": -0.818, "structure_is_from": "the Materials Project"}, {"formula": "Sb", "share_of_atoms": 0.167}], "energy_above_that_mixture_meV_per_atom": 32}, "structure": {"cell": {"a": 17.989, "b": 4.002, "c": 4.791, "beta": 88.65}, "sites": [["Sr", "2a", 0, 0, 0], ["Sr", "2a", 0.2787, 0, 0.9664], ["Sb", "2a", 0.1376, 0, 0.4978], ["Sb", "2a", 0.4317, 0, 0.4994], ["As", "2a", 0.6381, 0, 0.8805], ["As", "2a", 0.8304, 0, 0.4571]], "relaxed_in": "r²SCAN+rVV10", "before_relaxation": {"source": "a calculated one from the Alexandria database", "space_group": "Cm", "cell": {"a": 18.097, "b": 4.062, "c": 4.793, "beta": 90.07}, "sites": [["Sr", "2a", 0, 0, 0], ["Sr", "2a", 0.28, 0, 0.9976], ["Sb", "2a", 0.1385, 0, 0.5124], ["Sb", "2a", 0.4325, 0, 0.4989], ["As", "2a", 0.6389, 0, 0.9038], ["As", "2a", 0.8292, 0, 0.4965]]}}, "notes_on_the_results": {"notes": ["The states at the Fermi level are averaged over about 0.1 eV. Its bands overlap so little that this average may be what gives it most of them, so they and the Sommerfeld coefficient are only rough.", "Through its 3 As, Sr1 shares an edge with 1 Sr, and corners with 8 Sr (Sr–As–Sr 77 to 163°). Through its 6 As, Sr2 shares faces with 2 Sr, edges with 3 Sr, and corners with 10 Sr (Sr–As–Sr 80 to 163°). That count leaves out Sb.", "The crystal lies 34 meV per atom above another structure of this formula, one from Alexandria in space group P2_1/m. That structure has a formation energy of −0.886 eV per atom and 28.7 Å³ per atom, and is listed with 6 atoms in its primitive cell. On its own mesh of k-points, that structure's gap is zero in r²SCAN+rVV10.", "No moments survive from a start with parallel spins.", "It has no gap, as the valence and conduction bands overlap, by at least 0.18 eV.", "With spin–orbit coupling it has no gap, as the valence and conduction bands overlap by at least 0.22 eV. Without it there is none, as they overlap by at least 0.18 eV. The two overlaps come from different k-points, so a change in them needn't all be the coupling's.", "Its bands, in r²SCAN+rVV10, touch or overlap only slightly, and that functional can close a real gap."], "on_the_method": {"known_error": "On compounds with a large volume per atom in our tests, it missed measured formation enthalpies by 0.06 eV per atom and volumes by 1.7% on average. Its competing phases and elements may have used any of our builds. Put on one zero, their energies agreed within 0.13 meV per atom in nine of ten, but about one magnetic run in fifty ended in another state."}}, "run_times": {"relaxation_and_ground_state": ["The learned potential PET-MAD, first guess at the structure, which DFT may not use (6 atoms): 8 s on 4 vCPUs (AMD EPYC).", "r²SCAN+rVV10 single point, 2 runs (6 atoms): 19 s (200 k-points, light settings) and 22 s (48 k-points, spin-polarised) on 4 vCPUs (Intel Xeon).", "r²SCAN+rVV10 single point, 2 runs (6 atoms): 11 s (200 k-points, spin-polarised, light settings) and 22 s (540 k-points) on 16 vCPUs (Intel Xeon).", "r²SCAN+rVV10 relaxation (6 atoms, 200 k-points, 7 steps): 20 s on 16 vCPUs (Intel Xeon).", "r²SCAN+rVV10 single point with band energies, 2 runs (6 atoms, 280 k-points): 26 s (bands at 348 k-points) and 44 s (bands at 1,247 k-points) on 16 vCPUs (Intel Xeon).", "r²SCAN+rVV10 single point with band energies, 2 runs (6 atoms, 280 k-points): 31 s (bands at 30 k-points) and 36 s (bands at 23 k-points) on 4 vCPUs (Intel Xeon).", "r²SCAN+rVV10 single point with density of states (6 atoms, 120 k-points, 960-point k-mesh for the density of states): 14 s on 16 vCPUs (Intel Xeon).", "r²SCAN+rVV10+SOC single point with density of states (6 atoms, 120 k-points, 960-point k-mesh for the density of states): 23 s on 16 vCPUs (AMD EPYC).", "r²SCAN+rVV10+SOC single point with band energies (6 atoms, 120 k-points, bands at 15 k-points): 23 s on 16 vCPUs (Intel Xeon).", "Together these used 57 vCPU-minutes."]}}